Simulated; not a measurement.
{"formula": "Sr2RhZnN", "space_group": "P4/mmm", "property": "relaxed structure and formation energy", "method": {"name": "r²SCAN", "program": "dft", "known_error": "On compounds other than oxides and halides in our tests, it missed measured formation enthalpies by 0.06 eV per atom and volumes by 1.6% on average. Its competing phases and elements may have used any of our builds. Put on one zero, their energies agreed within 0.13 meV per atom in nine of ten, but about one magnetic run in fifty ended in another state."}, "notes": ["A learned potential took the relaxation's first steps, and DFT finished it. No distortion of lower symmetry was looked for, except any that an order of spins or orbitals brings, so the crystal may be unstable against one.", "The hull is built from a list of measured and predicted phases of these elements, in the same method. Most of those were relaxed by a learned potential and then loosely by DFT, which in a few left the potential's cell as it was.", "In our tests the cohesive energies of 22 transition metals missed by 0.4 eV per atom on average, and a compound carries its elements' errors in proportion.", "The states at the Fermi level are averaged over about 0.1 eV.", "The formation energy is relative to fcc Sr (ferromagnetic in r²SCAN, unlike the real metal; the moments lower that metal by about 8 meV per Sr atom), fcc Rh, hcp Zn and N₂ molecules.", "Our list of phases has no other structure of this formula, so none was compared."], "structure": {"cell": {"a": 5.38, "c": 3.803}, "sites": [["Sr", "2e", 0, 0.5, 0.5], ["Rh", "1a", 0, 0, 0], ["Zn", "1c", 0.5, 0.5, 0], ["N", "1b", 0, 0, 0.5]], "relaxed_in": "r²SCAN", "before_relaxation": {"source": "a calculated one from the Alexandria database", "space_group": "P4/mmm", "cell": {"a": 5.417, "c": 3.847}, "sites": [["Sr", "2e", 0, 0.5, 0.5], ["Rh", "1a", 0, 0, 0], ["Zn", "1c", 0.5, 0.5, 0], ["N", "1b", 0, 0, 0.5]]}}, "values": {"formation_energy_eV_per_atom": -0.485, "energy_above_hull_meV_per_atom": 102, "cohesive_energy_eV_per_atom": 3.54, "band_gap_eV": 0.0, "states_at_fermi_level_per_eV_per_atom": 0.35, "unenhanced_sommerfeld_coefficient_mJ_per_K2_per_mol_of_atoms": 0.83, "density_g_per_cm3": 5.39, "volume_Å3_per_atom": 22.01, "magnetic_order": "none", "dimensions_of_bonding": 3, "is_polar": false, "nearest_neighbours_Å": {"Rh–N": 1.9, "Sr–N": 2.69, "Sr–Zn": 3.29}, "neighbours": {"Sr": "2 N at 2.69 Å (180° apart), 4 Rh at 3.29 Å and 4 Zn at 3.29 Å", "Rh": "2 N at 1.90 Å (180° apart) and 8 Sr at 3.29 Å", "Zn": "8 Sr at 3.29 Å [cube]", "N": "2 Rh at 1.90 Å (180° apart) and 4 Sr at 2.69 Å [NRh₂Sr₄ octahedron]"}, "shortest_distances_of_other_pairs_Å": {"Sr–Sr": 3.8, "Rh–Rh": 3.8, "Zn–Zn": 3.8, "Rh–Zn": 3.8}, "lowest_mixture_of_other_formulas": [{"formula": "Sr2N", "space_group": "R-3m", "share_of_atoms": 0.4, "formation_energy_eV_per_atom": -0.683, "structure_is_from": "the Materials Project"}, {"formula": "SrRh2Zn3", "space_group": "Cmcm", "share_of_atoms": 0.4, "formation_energy_eV_per_atom": -0.454, "structure_is_from": "Alexandria"}, {"formula": "SrRhN", "space_group": "P4_2/mmc", "share_of_atoms": 0.2, "formation_energy_eV_per_atom": -0.658, "structure_is_from": "Alexandria"}], "energy_above_that_mixture_meV_per_atom": 102}, "notes_on_the_results": {"notes": ["No lower state came from starting with parallel or opposed spins."]}, "run_times": {"relaxation_and_ground_state": ["The learned potential PET-MAD, first guess at the structure, which DFT may not use (5 atoms): 14 s on 4 vCPUs (AMD EPYC).", "r²SCAN single point, 12 runs: from 9 s (5 atoms, 72 k-points, spin-polarised) to 32 s (10 atoms, 160 k-points, spin-polarised, light settings) on 4 vCPUs (Intel Xeon), summing to 3.5 min.", "r²SCAN relaxation (5 atoms, 320 k-points, 5 steps): 27 s on 4 vCPUs (Intel Xeon).", "r²SCAN single point with band energies (5 atoms, 384 k-points, bands at 184 k-points): 25 s on 4 vCPUs (Intel Xeon).", "Together these used 18 vCPU-minutes."]}}